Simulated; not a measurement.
{"formula": "LaYAu2Si2", "space_group": "P-3m1", "property": "band gap", "method": {"name": "HSE06, without phonons or spin–orbit coupling", "program": "dft", "known_error": "In our tests HSE06 closed several narrow gaps, of up to 0.3 eV, and an optical one of 0.75 eV. A zero can also be false where the real crystal has a lower symmetry."}, "values": {"band_gap_eV": 0.0, "band_gap_with_spin_orbit_eV": null}, "structure": {"cell": {"a": 4.317, "c": 8.164}, "sites": [["La", "1a", 0, 0, 0], ["Y", "1b", 0, 0, 0.5], ["Au", "2d", "1/3", "2/3", 0.2717], ["Si", "2d", "1/3", "2/3", 0.7428]], "relaxed_in": "r²SCAN", "starting_structure": "a calculated one from the Open Quantum Materials Database"}, "ground_state": {"method": "r²SCAN", "program": "dft", "energy_above_hull_meV_per_atom": 0, "band_gap_eV": 0.0, "band_gap_with_spin_orbit_eV": 0.0, "magnetic_order": "none"}, "notes_on_the_results": {"notes": ["HSE06 with spin–orbit coupling wasn't run, since so plain a metal would have no gap with it either."]}, "run_times": {"this_property": ["HSE06 single point with band energies (6 atoms, 196 k-points, bands at 6 k-points): 32 s on 16 vCPUs (AMD EPYC)."]}}